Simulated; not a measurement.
{"formula": "Sc6CoNi5", "space_group": "Cmmm", "property": "electric field gradients and quadrupole couplings", "method": {"name": "r²SCAN", "program": "our DFT code", "known_error": "In our tests on 74 crystals, none a known magnet or with a U, 83 quadrupole couplings lay typically 10% from the measured ones, but small ones can be far off, and in four salts with nearly degenerate d orbitals Fe's Mössbauer splittings were mostly 1.6 to 3 times too large."}, "notes": ["The gradients are for atoms at rest. Vzz is the tensor's principal value of largest size. A coupling is the size of eQVzz/h, for the isotope's tabulated quadrupole moment Q (Stone, IAEA, INDC(NDS)-0833, 2021). A site's number counts its element's sites in the structure's order.", "The gradients are those of the magnetic state, whose order, uneven filling of the orbitals or slight distortion can give a site a gradient or an asymmetry that the structure's symmetry forbids. Where it makes a site's atoms differ, the largest is given. An NQR line leaves out the hyperfine field of that order, which would split it.", "The remaining notes are on the crystal's structure and ground state.", "r²SCAN puts the magnetic metals Cr, Fe and Co too low in energy beside many of their compounds, so one that has been made can seem unstable, most of all where that element is among its competing phases.", "r²SCAN can give a metal moments that are too large, or that the real one lacks, and can choose the wrong order."], "caution": "Some of these results are doubtful; see the notes after them.", "structure": {"cell": {"a": 4.462, "b": 13.379, "c": 6.28}, "sites": [["Sc", "4k", 0, 0, 0.2488], ["Sc", "8n", 0, 0.3333, 0.249], ["Co", "2b", 0.5, 0, 0], ["Ni", "2c", 0.5, 0, 0.5], ["Ni", "4i", 0, 0.1664, 0], ["Ni", "4j", 0, 0.1677, 0.5]], "relaxed_in": "r²SCAN", "starting_structure": "a calculated one from the Alexandria database"}, "values": {"sites": {"Sc1": {"Vzz_1e21_V_per_m2": 0.23, "asymmetry": 0.98, "isotope": "45Sc", "quadrupole_coupling_size_MHz": 1.21, "highest_NQR_line_MHz": 0.234}, "Sc2": {"Vzz_1e21_V_per_m2": -0.08, "asymmetry": 0.03, "Vzz_axis": "along its bonds to Co and Ni", "isotope": "45Sc", "quadrupole_coupling_size_MHz": 0.409, "highest_NQR_line_MHz": 0.088}, "Co": {"Vzz_1e21_V_per_m2": 0.13, "asymmetry": 0.68, "isotope": "59Co", "quadrupole_coupling_size_MHz": 1.33, "highest_NQR_line_MHz": 0.272}, "Ni1": {"Vzz_1e21_V_per_m2": null}, "Ni2": {"Vzz_1e21_V_per_m2": 0.38, "asymmetry": 0.58, "isotope": "61Ni", "quadrupole_coupling_size_MHz": 1.49, "highest_NQR_line_MHz": 0.785}, "Ni3": {"Vzz_1e21_V_per_m2": null}}}, "ground_state": {"method": "r²SCAN", "program": "our DFT code", "energy_above_hull_meV_per_atom": 6, "magnetic_order": "antiferromagnetic"}, "notes_on_the_results": {"notes": ["In 10²¹ V/m², Vzz comes out as −0.08 (asymmetry 0.70) at Ni1 and +0.05 (asymmetry 0.27) at Ni3. That isn't given as a value, since it changes much with the k-points.", "At Sc1, a coarser mesh of k-points changes the gradient by 22%.", "At Sc2, a coarser mesh of k-points changes the gradient by 44%.", "The gradient at Ni2 is less sure than the known error says. In our repeats of gradients over 0.3 × 10²¹ V/m² that passed our other checks, our DFT code's and VASP's sizes differed by over a quarter at 17 of 48 sites of Ni and 12 of 44 of Ir, against 4% of all others.", "At Co and Ni2, a coarser mesh of k-points may change the gradient by up to a quarter, or by 0.04 × 10²¹ V/m² where it is small.", "Where the asymmetry is near 1, Vzz's sign and axis say little."]}, "run_times": {"this_property": ["Our DFT code, r²SCAN single point with electric field gradients, 2 runs (24 atoms, spin-polarised): 98 s (252 k-points) and 2.8 min (480 k-points) on 16 vCPUs (AMD EPYC)."]}}